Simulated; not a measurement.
{"formula": "Sr2LuIrO6", "space_group": "P2_1/c", "property": "band gap", "method": {"name": "HSE06, without phonons or spin–orbit coupling", "program": "dft", "known_error": "In our one test on a magnet of a 4d or 5d metal HSE06's gap was about 2 eV wider than the measured one, and in 44 magnetic insulators of 3d metals it missed by 0.7 eV on average."}, "notes": ["The least direct gap is taken within one spin.", "HSE06's band edges were sought on its k-mesh, at points where the ground state's bands lie at or near their edges, and where its own levels pointed to a narrower gap. So a place that symmetry doesn't fix is usually taken from those bands, and is only rough.", "HSE06 with spin–orbit coupling isn't set up here for magnets.", "Spin–orbit coupling, which is left out, may change this gap.", "An atomic sphere holds only a third to three quarters of a 4d or 5d ion's spin.", "Coordinates of k are in the reciprocal axes of the conventional cell.", "The remaining notes are on the crystal's structure and ground state.", "Without a U, r²SCAN can turn an insulating oxide or halide with moments into a metal.", "The magnetic orders were compared without spin–orbit coupling, which is strong on Ir, and can change which is lowest.", "r²SCAN can give a metal moments that are too large, or that the real one lacks, and can choose the wrong order."], "caution": "Some of these results are doubtful; see the notes after them.", "values": {"band_gap_eV": 0.81, "gap_type": "indirect", "valence_top_at": "near k = (0, 0.45, 0.11)", "conduction_bottom_at": "Γ", "least_direct_gap_eV": 1.15, "least_direct_gap_at": "near k = (0.08, 0.16, 0.08)", "band_gap_with_spin_orbit_eV": null, "sizes_of_the_largest_moments_within_atomic_spheres_μB": {"Ir": 0.94, "O": 0.11}}, "structure": {"cell": {"a": 5.744, "b": 5.744, "c": 9.919, "beta": 125.1}, "sites": [["Sr", "4e", 0.2566, 0.0278, 0.7511], ["Lu", "2a", 0, 0, 0], ["Ir", "2d", 0.5, 0, 0.5], ["O", "4e", 0.1993, 0.0107, 0.2626], ["O", "4e", 0.2641, 0.7068, 0.0327], ["O", "4e", 0.3287, 0.2301, 0.0338]], "relaxed_in": "r²SCAN", "starting_structure": "a calculated one from the Materials Project"}, "ground_state": {"method": "r²SCAN", "program": "dft", "energy_above_hull_meV_per_atom": 0, "band_gap_eV": 0.0, "band_gap_with_spin_orbit_eV": 0.0, "magnetic_order": "ferromagnetic"}, "notes_on_the_results": {"notes": ["Both edges belong to the minority spin.", "HSE06 can hold up moments and open a false gap in a compound of a 4d or 5d metal that is really a metal, as many ruthenates and molybdates are.", "The structure was relaxed as a metal's, since r²SCAN leaves it no gap.", "The remaining notes are on the crystal's structure and ground state.", "The gap depends on the magnetic order: on the k-points of the final runs in r²SCAN, an order with opposed spins at +18.1 meV per Ir has a gap of about 0.3 eV, where the given order has none.", "Spin–orbit coupling takes the ground state's density of states at the Fermi level from 0.32 to 0.24 per eV per atom.", "By the formula's charges, its Ir has four 5d electrons, and in an octahedron spin–orbit coupling usually leaves such an ion with no moment (J = 0). So the real crystal may well have no moments on Ir, and no order of them. In our tests K₂OsBr₆ and Ba₂YIrO₆ kept their moments even with the coupling, though both are really non-magnetic (Warzanowski et al., doi:10.1103/PhysRevB.108.125120, 2023; and Hammerath et al., arXiv:1707.06027, 2017)."]}, "run_times": {"this_property": ["HSE06 single point with band energies, 3 runs (20 atoms, 60 k-points, spin-polarised): from 3.9 min (bands at 14 k-points) to 4.2 min (bands at 15 k-points) on 16 vCPUs (AMD EPYC), summing to 12 min.", "PBEsol+U single point, 6 runs (20 atoms, 8 k-points, spin-polarised): 12 to 13 s each on 4 vCPUs (AMD EPYC), summing to 74 s.", "PBEsol+U search for the lowest filling of the orbitals (20 atoms, 8 k-points, spin-polarised, light settings): 3.7 min on 4 vCPUs (AMD EPYC).", "HSE06 single point with band energies (20 atoms, 60 k-points, bands at 14 k-points, spin-polarised): 17 min on 16 vCPUs (AMD EPYC).", "Together these used 8.2 vCPU-hours."]}}